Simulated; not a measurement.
{"formula": "CsCeCl4", "space_group": "Cmcm", "property": "magnetic ground state among collinear orders", "method": {"name": "r²SCAN+U (U = 1 eV on Ce)", "program": "dft", "known_error": "On oxides and halides of Ce and uranium we have tested it on only two measured magnets, which are too few to give its error."}, "notes": ["The moments are spins alone, and a site's is that within a sphere whose radius is about 0.4 of its atom's shortest bond.", "The electrons with a U may settle in several states, and this is the lowest that a search found in this cell. The moment on Ce is the spin alone, without the orbital moment, which opposes the spin and is usually larger.", "In our tests on UO₂, CeO₂ and CeF₃, the gap in r²SCAN+U was about 1 to 3 eV too narrow (against the measured gaps in Chen and Kaltsoyannis, J. Phys. Chem. C 126, 11426, 2022; Lukens et al., Chemical Science, 2023; and Itoh et al., Journal of Luminescence, 2009)."], "caution": "Some of these results are doubtful; see the notes after them.", "structure": {"cell": {"a": 5.627, "b": 21.083, "c": 7.963}, "sites": [["Cs", "4c", 0, 0.327, 0.25], ["Ce", "4c", 0, 0.0942, 0.25], ["Cl", "4a", 0, 0, 0], ["Cl", "4c", 0, 0.5911, 0.25], ["Cl", "8f", 0, 0.1835, 0.0097]], "relaxed_in": "r²SCAN+U (U = 1 eV on Ce)", "starting_structure": "a calculated one from the Alexandria database"}, "values": {"magnetic_order": "antiferromagnetic", "kind_of_order_is_decided_in_this_method": true, "net_moment_μB_per_formula_unit": 0.0, "site_moments_μB": {"Ce": [0.99, -0.99]}, "list_of_orders": [{"order": "the ground state's order (spins opposed in all of the Ce–Ce pairs at 5.62 Å and half at 8.18 Å)", "energy_meV_per_magnetic_atom": -0.5}, {"order": "spins opposed in 3/4 of the Ce–Ce pairs at 5.62 Å and half at 8.18 Å", "energy_meV_per_magnetic_atom": -0.4}, {"order": "spins opposed in half of the Ce–Ce pairs at 5.62 Å and all at 8.18 Å", "energy_meV_per_magnetic_atom": -0.3}, {"order": "spins opposed in half of the Ce–Ce pairs at 5.62 Å and none at 8.18 Å", "energy_meV_per_magnetic_atom": -0.3}, {"order": "parallel spins", "energy_meV_per_magnetic_atom": 0}]}, "ground_state": {"method": "r²SCAN+U", "program": "dft", "energy_above_hull_meV_per_atom": 53}, "notes_on_the_results": {"notes": ["By their coarse meshes of k-points, the list's energies can be several meV off.", "The lowest orders that were compared lie within 1 meV per magnetic atom of each other, so in this method the crystal would order only below about 10 K, if at all, unless other pairs of spins couple more strongly.", "Spins are opposed in all of the Ce–Ce pairs at 5.62 Å and in none at 7.96 Å. The spins form (110) layers 1.0 to 4.4 Å apart, two up and two down. The pairs that Cl bridges at over 140° are Ce–Cl–Ce at 5.62 Å (177 to 180°), all opposed.", "This is the lowest state found from nine collinear starts. The list's distances and energies, per Ce, are from rougher runs with fewer k-points, on the structure relaxed from parallel spins. With the full k-points, and relaxed only where that promised a gain, this state lies 0.5 meV per Ce below parallel spins. Relaxing this order promised next to no gain, so its structure is the one to which the parallel start relaxed. The list leaves out further states, from −0.2 up."]}}